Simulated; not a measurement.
{"formula": "V6RhSn", "space_group": "Pm-3", "property": "electric field gradients and quadrupole couplings", "method": {"name": "r²SCAN", "program": "dft", "known_error": "In our tests on 74 crystals, none a known magnet or with a U, 83 quadrupole couplings lay typically 10% from the measured ones, but small ones can be far off, and in four salts with nearly degenerate d orbitals Fe's Mössbauer splittings were mostly 1.6 to 3 times too large."}, "notes": ["The gradients are for atoms at rest. Vzz is the tensor's principal value of largest size. A coupling is the size of eQVzz/h, for the isotope's tabulated quadrupole moment Q (Stone, IAEA, INDC(NDS)-0833, 2021).", "Spin–orbit coupling is left out, which can move the gradients at and beside Sn. In our tests it moved some heavy elements' by next to nothing, and Bi's in Bi₂Se₃ by over half.", "The gradients are those of the magnetic state, whose order, uneven filling of the orbitals or slight distortion can give a site a gradient or an asymmetry that the structure's symmetry forbids. Where it makes a site's atoms differ, the largest is given. An NQR line leaves out the hyperfine field of that order, which would split it."], "caution": "Some of these results are doubtful; see the notes after them.", "structure": {"cell": {"a": 4.85}, "sites": [["V", "6f", 0.2388, 0, 0.5], ["Rh", "1a", 0, 0, 0], ["Sn", "1b", 0.5, 0.5, 0.5]], "relaxed_in": "r²SCAN", "starting_structure": "a calculated one from the Open Quantum Materials Database"}, "values": {"sites": {"V": {"Vzz_1e21_V_per_m2": 2.15, "asymmetry": 0.94, "Vzz_axis": "along ⟨100⟩", "isotope": "51V", "quadrupole_coupling_size_MHz": 2.7, "highest_NQR_line_MHz": 0.524}, "Rh": {"Vzz_1e21_V_per_m2": -0.02}, "Sn": {"Vzz_1e21_V_per_m2": 0.32, "asymmetry": 0.0}}}, "ground_state": {"method": "r²SCAN", "program": "dft", "energy_above_hull_meV_per_atom": 75, "magnetic_order": "antiferromagnetic", "kind_of_order_is_decided_in_this_method": false}, "notes_on_the_results": {"notes": ["By Löwdin's projections, V's d orbitals hold 4.01 electrons, and dxy + dx²−y² − (dxz + dyz)/2 − dz² is +0.12, with z along the axis of Vzz. These counts move charge from anions to cations, so they compare only between sites with like neighbours, and to about 0.03 electron. A positive imbalance makes Vzz more positive, but uneven p orbitals, which aren't counted, often outweigh it.", "At Rh and Sn, a coarser mesh of k-points may change the gradient by up to a quarter, or by 0.04 × 10²¹ V/m² where it is small.", "At Rh the asymmetry comes out as 0.00. Only Vzz is given as a value, and it shows only that the gradient is near zero, since in a metal so small a one may be mostly the k-mesh's noise.", "Where the asymmetry is near 1, Vzz's sign and axis say little.", "The remaining notes are on the crystal's structure and ground state.", "The magnetic order is undecided, since the lowest states are too close to rank with confidence. DFT often gives a metal weak moments that the real one lacks, so this one's may not be real."]}, "run_times": {"this_property": ["r²SCAN single point with electric field gradients, 2 runs (8 atoms, spin-polarised): 3.5 min (2,000 k-points) and 5.0 min (3,456 k-points) on 16 vCPUs (AMD EPYC).", "r²SCAN single point (8 atoms, 864 k-points, spin-polarised): 87 s on 16 vCPUs (AMD EPYC).", "Together these used 2.6 vCPU-hours."]}}